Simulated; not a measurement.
{"formula": "Ca2Mg3In2", "space_group": "C2/m", "property": "plasma frequency and Fermi velocity", "method": {"name": "r²SCAN", "program": "The DFT code and BoltzTraP2 26.3.1", "known_error": "In our tests on 28 metals, its plasma frequencies missed the measured ones by 13% in the median and were mostly too high, most of all in the magnets Fe and FeSn, at 1.7 and 2.6 times the measured."}, "notes": ["BoltzTraP2 interpolated the bands from 6697 irreducible k-points. The sums over the Fermi surface are at 300 K, without spin–orbit coupling. The plasma frequency is Drude's, unscreened. All electrons are taken to have one mean free path λ, which isn't calculated. Correlations that make electrons heavier are left out."], "structure": {"cell": {"a": 11.221, "b": 4.825, "c": 7.358, "beta": 103.65}, "sites": [["Ca", "4i", 0.3821, 0, 0.6426], ["Mg", "2a", 0, 0, 0], ["Mg", "4i", 0.3101, 0, 0.1134], ["In", "4i", 0.1015, 0, 0.6768]], "relaxed_in": "r²SCAN", "starting_structure": "a calculated one from the Alexandria database"}, "values": {"plasma_frequency_eV": 4.13, "rms_fermi_velocity_1e5_m_per_s": 6.73, "resistivity_times_mean_free_path_1e-16_ohm_m2": 20.8, "lowest_plasma_frequency_eV": 2.61, "highest_plasma_frequency_eV": 5.0, "resistivity_times_mean_free_path_along_best_axis_1e-16_ohm_m2": 16.5, "resistivity_times_mean_free_path_along_worst_axis_1e-16_ohm_m2": 43.0}, "ground_state": {"method": "r²SCAN", "program": "dft", "energy_above_hull_meV_per_atom": 62, "magnetic_order": "none"}, "notes_on_the_results": {"notes": ["The plasma frequency is 5.00 eV at 21° from [101], 4.41 along b and 2.61 at 3° from [10−1], with a root mean square of 4.13. On their own k-mesh, these sums have 0.40 states per eV and atom at the Fermi level.", "The resistivity times λ is 16.5 × 10⁻¹⁶ Ω m² at 18° from [101], 16.7 along b and 43.0 at 6° from [10−1], with a harmonic mean of 20.8."]}, "run_times": {"this_property": ["r²SCAN single point with band energies, 11 runs (7 atoms, 240 k-points): from 9 s (bands at 128 k-points) to 35 s (bands at 2,341 k-points) on 16 vCPUs (AMD EPYC), summing to 3.4 min.", "BoltzTraP2, band interpolation and Boltzmann transport, 4 runs (7 atoms): from 8 s (5 bands, 128 irreducible k-points) to 36 s (6 bands, 2,341 irreducible k-points) on 4 vCPUs (AMD EPYC), summing to 62 s.", "BoltzTraP2, band interpolation and Boltzmann transport (7 atoms, 6 bands, 6,697 irreducible k-points): 3.4 min on 32 vCPUs (AMD EPYC).", "Together these used 2.8 vCPU-hours."]}}